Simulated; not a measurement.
{"material": "amorphous Hf₆₆Al₂₂Zr₁₂ oxide", "family": "amorphous high-κ oxides", "design": {"base": "Hf", "second": "Zr", "second_percent": 12, "third": "Al", "third_percent": 22, "fourth": null, "fourth_percent": 0, "nitrogen": 0}, "nominal_atomic_percent": {"Al": 7.61, "Hf": 22.84, "O": 65.4, "Zr": 4.15}, "method": "One cell of this glass, which learned potentials quenched from the melt and DFT then relaxed. One cell's values scatter about the glass's. Springs kept the hot anions from pairing. So fast a quench leaves more disorder than a real glass has, and the composition may really crystallise or unmix. VASP then calculated the cells in r²SCAN+rVV10 at one k-point, without spin. A cell counts as relaxed if no force is over 0.15 eV/Å. A learned potential proposes how the ions follow a strain or a field, and directions in which it slides are pinned. That can leave one cell's modulus a fifth too high. The moduli are Voigt's averages, an upper bound. Neighbours are counted within 1.32 times the cation's usual distance to its three nearest anions, and their means are over the cations. The mean bond length averages each kind of bond's median. The formation energy is from the elements' crystals and molecules, whose runs had their own cutoff and k-meshes, with no correction. The electrons' responses are plain r²SCAN's. The spectrum is of independent electrons on a finer mesh, with the empty bands raised by HSE06's shift. Tauc's line is fitted where α is 30,000 to 200,000 per cm, and no gap is given where it ends well below the cells' lowest transitions. The index is at 633 nm, from ε∞ in a finite field, with that spectrum's dispersion.", "check_against_measurements": {"summary": "Against measurements on dense films and bulk glasses of oxides and oxynitrides, this method's mean error, and its root-mean-square error in a change, were: density 1% low and 5% (45 cases); Young's modulus 18% low and 21% (29 cases); index 1% high and 3% (34 cases); dielectric constant κ 3% low and 37% (76 cases); Tauc gap 13% low and 23% (31 cases, and 1 with no value). Over amorphous materials of all sorts, they were 1% high and 2% for 50 bond lengths, and 1% high and 13% for 53 coordination numbers. No formation energy or thermal conductivity was compared.", "properties": {"density": {"bar": "met", "least_change_taken_as_resolved": "12%"}, "Young's modulus": {"bar": "missed, with an error in a change of 21% (23% among films), against a bar of 11% and 64% for predicting no change", "least_change_taken_as_resolved": "26%"}, "refractive index": {"bar": "missed, with an error in a change of 4.1% among films, against a bar of 3.5% and 19% for predicting no change", "least_change_taken_as_resolved": "7%"}, "dielectric constant κ": {"bar": "missed, with an error in a change of 37% (45% among films), against a bar of 15% and 90% for predicting no change", "least_change_taken_as_resolved": "57%"}, "Tauc gap": {"bar": "missed, with an error in a change of 23%, against a bar of 9% and 39% for predicting no change", "least_change_taken_as_resolved": "26%"}, "mean bond length": {"bar": "missed, with an error in a change of 2.7% among films, against a bar of 2% and 22% for predicting no change", "least_change_taken_as_resolved": "4%"}, "mean coordination number": {"bar": "missed, with an error in a change of 13% (15% among films), against a bar of 10% and 69% for predicting no change", "least_change_taken_as_resolved": "17%"}}}, "atoms_in_the_cell": {"Al": 6, "Hf": 23, "O": 65, "Zr": 5}, "density_g_per_cm3": 7.88, "youngs_modulus_gpa": 165.126, "mean_coordination": 6.059, "mean_bond_length_angstrom": 2.066, "formation_energy_ev_per_atom": -3.642, "static_dielectric_constant": 15.675, "refractive_index": 2.032, "tauc_gap_ev": 5.419, "bulk_modulus_gpa": 129.259, "shear_modulus_gpa": 64.147, "electronic_dielectric_constant": 4.015, "hse06_gap_between_levels_at_gamma_ev": 5.357, "failures": [], "structure_from_the_learned_potential": {"cubic_cell_side_angstrom": 10.684, "positions_angstrom": {"Al": [[7.506, 2.972, 8.354], [5.699, 4.549, 1.28], [7.071, 0.161, 6.138], [3.809, 10.615, 10.053], [3.192, 10.671, 2.527], [3.195, 8.105, 8.5]], "Hf": [[6.391, 4.645, 5.851], [9.076, 9.438, 0.921], [7.349, 10.56, 9.075], [3.129, 7.229, 2.082], [0.551, 2.088, 2.04], [6.15, 7.877, 0.532], [4.747, 1.563, 7.763], [8.127, 2.182, 0.959], [4.135, 9.645, 5.163], [2.219, 3.764, 6.661], [8.779, 4.497, 3.181], [0.001, 7.403, 7.098], [10.523, 6.645, 1.26], [6.112, 7.764, 6.898], [3.51, 4.267, 3.482], [8.533, 6.384, 9.376], [8.796, 0.564, 3.718], [1.04, 0.653, 6.502], [5.304, 5.225, 9.021], [3.363, 2.589, 0.522], [0.78, 5.863, 4.286], [0.398, 9.598, 9.222], [0.378, 2.572, 9.575]], "O": [[7.213, 1.853, 9.942], [2.381, 2.955, 2.343], [7.467, 3.983, 1.493], [3.562, 1.608, 9.401], [9.323, 2.842, 8.509], [4.288, 8.388, 0.864], [4.769, 3.887, 10.528], [6.957, 4.117, 3.997], [2.609, 9.536, 9.385], [1.922, 4.032, 4.674], [1.014, 7.539, 2.784], [1.914, 3.796, 10.49], [0.138, 4.948, 2.456], [10.444, 0.236, 4.87], [9.304, 5.965, 7.52], [5.332, 5.903, 7.042], [4.923, 3.1, 2.246], [0.019, 7.726, 5.096], [7.131, 9.667, 0.214], [1.368, 1.431, 0.35], [7.25, 9.466, 7.336], [5.642, 3.343, 7.81], [9.322, 10.542, 9.811], [9.617, 8.101, 8.731], [3.839, 0.537, 1.016], [1.554, 7.407, 8.391], [9.497, 2.546, 3.2], [7.825, 9.805, 4.849], [4.159, 8.547, 7.08], [1.453, 0.316, 2.773], [9.962, 2.932, 0.565], [3.851, 6.716, 9.361], [5.647, 8.411, 4.965], [2.814, 6.183, 3.882], [7.418, 1.52, 4.968], [7.081, 1.204, 2.438], [3.101, 9.028, 3.264], [4.43, 5.588, 2.145], [8.587, 7.406, 0.521], [0.339, 9.492, 7.202], [2.144, 9.958, 5.429], [6.144, 5.93, 0.246], [1.021, 5.647, 6.367], [8.925, 6.52, 2.962], [0.476, 2.577, 6.263], [9.383, 9.22, 2.984], [6.616, 8.034, 2.43], [10.401, 5.744, 10.144], [6.654, 7.362, 8.922], [9.742, 4.779, 4.908], [5.249, 0.376, 6.105], [3.323, 4.577, 8.154], [4.687, 3.595, 5.019], [7.378, 4.686, 9.066], [4.34, 0.581, 3.739], [2.94, 1.803, 6.762], [1.924, 6.466, 0.682], [7.288, 6.569, 5.545], [9.485, 0.645, 1.683], [0.189, 8.717, 0.446], [7.879, 3.687, 6.645], [0.865, 4.077, 8.25], [7.115, 1.28, 7.578], [0.776, 0.877, 8.51], [5.265, 10.539, 9.037]], "Zr": [[0.819, 9.3, 3.907], [7.733, 7.926, 3.978], [5.825, 2.028, 3.797], [9.859, 4.096, 6.847], [1.965, 5.544, 9.482]]}}, "structure_relaxed_by_dft": {"cubic_cell_side_angstrom": 10.669, "positions_angstrom": {"Al": [[7.496, 2.964, 8.335], [5.692, 4.546, 1.281], [7.053, 0.15, 6.129], [3.809, 10.594, 10.051], [3.181, 10.665, 2.535], [3.188, 8.092, 8.489]], "Hf": [[6.378, 4.633, 5.856], [9.068, 9.433, 0.919], [7.347, 10.538, 9.061], [3.118, 7.222, 2.076], [0.549, 2.1, 2.038], [6.141, 7.872, 0.517], [4.746, 1.549, 7.754], [8.106, 2.172, 0.946], [4.124, 9.619, 5.147], [2.22, 3.76, 6.643], [8.763, 4.476, 3.177], [10.667, 7.403, 7.082], [10.503, 6.627, 1.251], [6.099, 7.75, 6.884], [3.506, 4.269, 3.481], [8.525, 6.387, 9.356], [8.779, 0.568, 3.716], [1.048, 0.659, 6.487], [5.294, 5.209, 9.011], [3.363, 2.583, 0.524], [0.762, 5.854, 4.273], [0.41, 9.594, 9.211], [0.375, 2.571, 9.563]], "O": [[7.189, 1.852, 9.912], [2.388, 2.942, 2.345], [7.452, 3.977, 1.49], [3.565, 1.601, 9.393], [9.309, 2.835, 8.5], [4.274, 8.384, 0.857], [4.764, 3.879, 10.517], [6.943, 4.095, 4.002], [2.604, 9.527, 9.366], [1.908, 4.047, 4.661], [1.007, 7.519, 2.774], [1.91, 3.782, 10.482], [0.14, 4.914, 2.441], [10.43, 0.251, 4.867], [9.279, 5.971, 7.498], [5.329, 5.894, 7.044], [4.92, 3.11, 2.25], [10.66, 7.722, 5.079], [7.133, 9.653, 0.212], [1.359, 1.422, 0.35], [7.239, 9.449, 7.323], [5.638, 3.335, 7.793], [9.316, 10.539, 9.806], [9.604, 8.106, 8.723], [3.831, 0.536, 1.026], [1.547, 7.4, 8.387], [9.483, 2.544, 3.201], [7.824, 9.788, 4.848], [4.146, 8.531, 7.061], [1.445, 0.321, 2.771], [9.936, 2.924, 0.563], [3.851, 6.709, 9.347], [5.648, 8.396, 4.949], [2.804, 6.185, 3.877], [7.4, 1.511, 4.966], [7.068, 1.207, 2.434], [3.095, 9.016, 3.256], [4.429, 5.592, 2.144], [8.586, 7.393, 0.521], [0.348, 9.48, 7.189], [2.139, 9.936, 5.423], [6.14, 5.921, 0.245], [1.014, 5.651, 6.357], [8.942, 6.502, 2.957], [0.485, 2.587, 6.25], [9.378, 9.218, 2.982], [6.633, 8.021, 2.413], [10.382, 5.72, 10.119], [6.653, 7.371, 8.918], [9.723, 4.772, 4.901], [5.236, 0.358, 6.101], [3.324, 4.561, 8.147], [4.667, 3.597, 5.028], [7.366, 4.681, 9.039], [4.322, 0.588, 3.749], [2.939, 1.788, 6.753], [1.92, 6.444, 0.681], [7.278, 6.555, 5.541], [9.462, 0.653, 1.682], [0.196, 8.706, 0.444], [7.874, 3.67, 6.631], [0.873, 4.072, 8.234], [7.104, 1.273, 7.562], [0.775, 0.883, 8.49], [5.261, 10.506, 9.031]], "Zr": [[0.804, 9.289, 3.9], [7.736, 7.909, 3.976], [5.815, 2.029, 3.797], [9.845, 4.099, 6.843], [1.961, 5.531, 9.474]]}}, "run_times": ["melt and quench on the learned potential PET-MAD-S 1.6 (with VASP's single points, to correct its pressure), 6 runs (99 to 101 atoms): 5,763 to 11,593 s each on 4 vCPUs (AMD EPYC, Intel Xeon).", "r²SCAN+rVV10 relaxation in VASP, 6 runs (99 to 101 atoms): 258 to 890 s each on 16 vCPUs (AMD EPYC, Intel Xeon).", "r²SCAN response to a field in VASP, 4 runs (99 to 101 atoms): 1,729 to 2,368 s each on 16 vCPUs (AMD EPYC).", "r²SCAN+rVV10 force constants in VASP, 4 runs (99 to 101 atoms): 467 to 917 s each on 16 vCPUs (AMD EPYC, Intel Xeon).", "r²SCAN+rVV10 elastic constants in VASP, 6 runs (99 to 101 atoms): 798 to 2,097 s each on 16 vCPUs (AMD EPYC, Intel Xeon).", "HSE06 levels in VASP, 4 runs (99 to 101 atoms): 241 to 358 s each on 16 vCPUs (AMD EPYC).", "r²SCAN optical spectrum in VASP, 4 runs (99 to 101 atoms): 545 to 982 s each on 16 vCPUs (AMD EPYC, Intel Xeon)."]}